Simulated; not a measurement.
{"formula": "NbAuGaAl", "space_group": "Pmmm", "property": "Bader charges", "method": {"name": "r²SCAN, with Bader's analysis of the density", "program": "our DFT code", "known_error": "In our tests on over 100 crystals, our DFT code's and VASP's mean charges of an element differed by 0.01 e in the median, and by about 0.3 e at most, in perchlorates, where our DFT code's match a calculation with all the electrons."}, "notes": ["A Bader charge is not an oxidation state: in a salt it's usually smaller, and in an alloy it also counts how the atoms share the space.", "Our own script averages the atoms' charges, and gives any maximum of the density on a bond between two like atoms of a non-metal or metalloid to those atoms.", "Electrons between the atoms, as in an electride, count as an atom's unless the density has a maximum there.", "The values leave out spin–orbit coupling."], "values": {"mean_charges_e": {"Nb": 0.64, "Au": -1.59, "Ga": -0.15, "Al": 1.11}, "mean_basin_volumes_Å3": {"Nb": 16.2, "Au": 23.1, "Ga": 15.2, "Al": 10.0}}, "structure": {"cell": {"a": 3.775, "b": 4.062, "c": 4.209}, "sites": [["Nb", "1a", 0, 0, 0], ["Au", "1g", 0, 0.5, 0.5], ["Ga", "1f", 0.5, 0.5, 0], ["Al", "1d", 0.5, 0, 0.5]], "relaxed_in": "r²SCAN", "starting_structure": "a calculated one from the Alexandria database"}, "ground_state": {"method": "r²SCAN", "program": "our DFT code", "energy_above_hull_meV_per_atom": 35, "magnetic_order": "none"}, "run_times": {"this_property": ["Our DFT code, r²SCAN single point with Bader charges (4 atoms, 3,276 k-points): 36 s on 4 vCPUs (AMD EPYC)."]}}